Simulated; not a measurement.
{"series": "Wet etching by HF, with 3 further water molecules: Si(NH₂)–NHSiH₃, with NH₂ or NHSiH₃ on the centre", "what_changes": "the number of NHSiH₃ groups on the centre", "about": "These values are gathered from the members' own records, and the series may have further members that aren't given here. A pair of members is compared in the methods that have both. The methods disagree on it if two put it in opposite orders, each by more than any stated margin, and it's otherwise too close to tell if one is within that margin. Signs are counted likewise. A percentage is null where the mean size is within the margin. Agreement between methods doesn't show that they're right.", "quantities": [{"quantity": "the free-energy barrier at 25 °C, in kJ/mol, as the largest rise from the separate reactants, their complex or an intermediate", "methods_and_checks": ["Each cluster is a free molecule, whose name gives the bond that breaks after a dash, or as atoms 1 and 2 of its SMILES, and one step's rate isn't a film's etch rate. The functionals' values are def2-TZVPD single points by PySCF 2.15.1, in SMD water unless another continuum is named, on B3LYP-D4's structures, which a learned potential proposed, and with B3LYP-D4's vibrations. Any CCSD(T) is Psi4 1.11's DLPNO, with MP2's correction to the basis limit and ωB97M-V's solvation. The separate reactants are the cluster alone, and the etchant with its waters, each at 1 mol/L but for water, which is pure. Every method's barrier is along the path whose top is the lowest found by ωB97M-V, though it may start from a minimum beside that path, and every method's highest free energy is on that same path, which needn't be the lowest by the other methods. These calculations missed their check against measurements. ωB97M-V's barriers are 13 kJ/mol (17%) off on average for molecules in water, and order 49 of 53 clearly different pairs rightly, but its differences are about as far off as the measured ones are large. Against films' etch rates it's 27 kJ/mol (30%) off for Si, Ge and their compounds, and 44 (54%) too low for metals' oxides. It orders only 24 of 35 clear pairs of films rightly, and wrongly makes nitride faster than silica in dilute HF, and Ge slower than Si in H₂O₂."]}, {"quantity": "the path's highest free energy above the separate reactants at 25 °C, in kJ/mol", "methods_and_checks": ["Each cluster is a free molecule, whose name gives the bond that breaks after a dash, or as atoms 1 and 2 of its SMILES, and one step's rate isn't a film's etch rate. The functionals' values are def2-TZVPD single points by PySCF 2.15.1, in SMD water unless another continuum is named, on B3LYP-D4's structures, which a learned potential proposed, and with B3LYP-D4's vibrations. Any CCSD(T) is Psi4 1.11's DLPNO, with MP2's correction to the basis limit and ωB97M-V's solvation. The separate reactants are the cluster alone, and the etchant with its waters, each at 1 mol/L but for water, which is pure. Every method's barrier is along the path whose top is the lowest found by ωB97M-V, though it may start from a minimum beside that path, and every method's highest free energy is on that same path, which needn't be the lowest by the other methods. These calculations missed their check against measurements. ωB97M-V's barriers are 13 kJ/mol (17%) off on average for molecules in water, and order 49 of 53 clearly different pairs rightly, but its differences are about as far off as the measured ones are large. Against films' etch rates it's 27 kJ/mol (30%) off for Si, Ge and their compounds, and 44 (54%) too low for metals' oxides. It orders only 24 of 35 clear pairs of films rightly, and wrongly makes nitride faster than silica in dilute HF, and Ge slower than Si in H₂O₂."], "members": [{"member": "Si(NH₂)₃–NHSiH₃", "ωB97M-V": 12.2, "PBE0-D3(BJ)": 12.6, "r²SCAN-D4": 5.3, "LC-ωPBE-D3(BJ)": 8.5, "CCSD(T)": 17.4}, {"member": "Si(NHSiH₃)(NH₂)₂–NHSiH₃", "ωB97M-V": 20.1, "PBE0-D3(BJ)": 19.4, "r²SCAN-D4": 11.5, "LC-ωPBE-D3(BJ)": 15.8}, {"member": "Si(NHSiH₃)₂(NH₂)–NHSiH₃", "ωB97M-V": 31.9, "PBE0-D3(BJ)": 29.4, "r²SCAN-D4": 17.7, "LC-ωPBE-D3(BJ)": 29.9}]}, {"quantity": "the free energy of the whole reaction with the neutral reagent, between separate molecules with no explicit water at 25 °C, in kJ/mol", "methods_and_checks": ["Each cluster is a free molecule, whose name gives the bond that breaks after a dash, or as atoms 1 and 2 of its SMILES, and one step's rate isn't a film's etch rate. The functionals' values are def2-TZVPD single points by PySCF 2.15.1, in SMD water unless another continuum is named, on B3LYP-D4's structures, which a learned potential proposed, and with B3LYP-D4's vibrations. Any CCSD(T) is Psi4 1.11's DLPNO, with MP2's correction to the basis limit and ωB97M-V's solvation. The separate reactants are the cluster alone, and the etchant with its waters, each at 1 mol/L but for water, which is pure.", "Against eight measured equilibria, ωB97M-V's net reactions are 28 kJ/mol (109%) too favourable for the four in which HF replaces a borate's OH, and 6 (47%) off on average for the rest.", "Against the NBS tables (Wagman et al., J. Phys. Chem. Ref. Data 11, Suppl. 2, 1982), ωB97M-V in SMD hydrates a lone HF 14 kJ/mol (43%) too weakly, and a water 4 kJ/mol (16%) too strongly, which by itself makes the side with HF too high."], "members": [{"member": "Si(NH₂)₃–NHSiH₃", "ωB97M-V": -86.1, "PBE0-D3(BJ)": -81.1, "r²SCAN-D4": -89.2, "LC-ωPBE-D3(BJ)": -81.9, "CCSD(T)": -83.0, "ωB97M-V in C-PCM": -86.6}, {"member": "Si(NHSiH₃)(NH₂)₂–NHSiH₃", "ωB97M-V": -82.1, "PBE0-D3(BJ)": -77.0, "r²SCAN-D4": -86.6, "LC-ωPBE-D3(BJ)": -76.7, "CCSD(T)": -80.0, "ωB97M-V in C-PCM": -83.5}, {"member": "Si(NHSiH₃)₂(NH₂)–NHSiH₃", "ωB97M-V": -82.4, "PBE0-D3(BJ)": -76.0, "r²SCAN-D4": -86.7, "LC-ωPBE-D3(BJ)": -74.7, "CCSD(T)": -81.3, "ωB97M-V in C-PCM": -83.8}], "agreement": {"margin": 4.0, "all methods": {"on_each_member's_sign": {"agree": 3, "disagree": 0}, "on_each_pair's_order": {"agree": 0, "disagree": 0, "too_close_to_tell": 3}}, "PBE0-D3(BJ) against ωB97M-V": {"on_each_member's_sign": {"agree": 3, "disagree": 0}, "on_each_pair's_order": {"agree": 0, "disagree": 0, "too_close_to_tell": 3}, "mean_difference": 5.5, "mean_absolute_difference_as_percent_of_the_mean_size": 6.6, "mean_absolute_difference_in_changes_between_members_as_percent_of_their_mean_size": null}, "r²SCAN-D4 against ωB97M-V": {"on_each_member's_sign": {"agree": 3, "disagree": 0}, "on_each_pair's_order": {"agree": 0, "disagree": 0, "too_close_to_tell": 3}, "mean_difference": -3.97, "mean_absolute_difference_as_percent_of_the_mean_size": 4.7, "mean_absolute_difference_in_changes_between_members_as_percent_of_their_mean_size": null}, "LC-ωPBE-D3(BJ) against ωB97M-V": {"on_each_member's_sign": {"agree": 3, "disagree": 0}, "on_each_pair's_order": {"agree": 0, "disagree": 0, "too_close_to_tell": 3}, "mean_difference": 5.77, "mean_absolute_difference_as_percent_of_the_mean_size": 6.9, "mean_absolute_difference_in_changes_between_members_as_percent_of_their_mean_size": null}, "CCSD(T) against ωB97M-V": {"on_each_member's_sign": {"agree": 3, "disagree": 0}, "on_each_pair's_order": {"agree": 0, "disagree": 0, "too_close_to_tell": 3}, "mean_difference": 2.1, "mean_absolute_difference_as_percent_of_the_mean_size": 2.5, "mean_absolute_difference_in_changes_between_members_as_percent_of_their_mean_size": null}, "ωB97M-V in C-PCM against ωB97M-V": {"on_each_member's_sign": {"agree": 3, "disagree": 0}, "on_each_pair's_order": {"agree": 0, "disagree": 0, "too_close_to_tell": 3}, "mean_difference": -1.1, "mean_absolute_difference_as_percent_of_the_mean_size": 1.3, "mean_absolute_difference_in_changes_between_members_as_percent_of_their_mean_size": null}}}]}